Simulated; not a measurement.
{"material": "amorphous SiO₂/largely crystalline HfO₂ with an oxide layer of 75% Na and 25% Li", "family": "dipole layers between amorphous silica and largely crystalline hafnia", "design": {"dopant": "Li", "codopant": "Na", "share": 75}, "added_cations_1e14_per_cm2": {"Li": 1.81, "Na": 5.44}, "method": "Learned potentials made this structure. NEP89 quenched the two films, and PET-MAD relaxed them, and then, with every mass set to 25 u, melted the middle of the stack at 5000 K, held it at 3200 K for 4.5 ps, cooled it to 1400 K in 9 ps and then to 100 K, and relaxed it. r²SCAN at 500 eV (PAW, Γ point, dipole correction) then relaxed it for up to 12 steps, towards 0.12 eV/Å. Atoms tagged 0 stayed where the potentials put them, and those tagged 2 moved as one body. The undoped stacks' and crystalline oxides' values were calculated beforehand in the DFT code, with the same PAW files. A threshold shift is the vacuum step of a blank, which is the same stack with a layer of HfO₂, less this stack's.", "check_against_measurements": "This method missed its check: for six elements, differences between mean shifts were 0.32 V off, where 0.25 was allowed and predicting no change gives 0.44. That supports a large change's direction, and not its size. The other quantities are unchecked. No measured shift was compared for Li. No measured shift was compared for Na.", "limits": "There is no silicon channel, gate metal or fixed charge, and the layer was put at the interface by hand. The potentials have no explicit long-range electrostatics. PET-MAD's energies favour large dipoles more than r²SCAN's do, so it probably exaggerates differences between layers. The slab's free faces can set its gap. The melt's height is fixed by an assumed volume for each oxide, which the added thickness mostly repeats.", "note": "This is one small glass. Its step scatters from glass to glass by 0.6 to 1.2 V, depending on the layer, so only the mean of many is a prediction. A state's shares are as the DFT code divides it among the atoms, and another division would give other shares.", "zero_of_the_shifts": "The blank only adds HfO₂ to HfO₂, which should shift nothing, yet its vacuum step lies 0.26 ± 0.05 V from that of the stack with no layer, for an unknown cause. So the zero of these shifts is unsure by about that much, and those from the blank were mostly more negative than the measured ones.", "threshold_shift_of_all_cells_V": {"mean": -1.454, "standard_error": 0.088, "cells": 125, "mean_from_the_stack_with_no_layer": -1.189}, "r2SCAN": {"vacuum_step_hafnia_less_silica_eV": -1.562, "slab_gap_eV": 4.21, "highest_filled_state_shares": {"Si": 0.04, "O": 0.94, "Hf": 0.0, "Na": 0.02, "Li": 0.0}, "lowest_empty_state_shares": {"Si": 0.0, "O": 0.39, "Hf": 0.6, "Na": 0.0, "Li": 0.0}, "threshold_shift_V": -0.222, "largest_force_left_eV_per_angstrom": 0.349, "dopants": {"Li": {"effective_coordination_number": 2.97, "oxygen_bond_angstrom": 1.948, "share_of_its_oxygens_on_Si": 0.86, "share_of_its_oxygens_on_Hf": 0.14}, "Na": {"effective_coordination_number": 4.94, "oxygen_bond_angstrom": 2.435, "share_of_its_oxygens_on_Si": 0.62, "share_of_its_oxygens_on_Hf": 0.54}}, "Si_O_Si_bridges": 45, "oxygens_on_one_Si": 8, "O_O_bonds": 0}, "structure_from_the_learned_potentials": {"cell_angstrom": [10.5, 10.5, 28.0], "elements": "Si Si Si O O Si O Si O O O O O Si O Si O Si O O O Si O O Si O O O O O Si Si Si O Si Si O Si O O O O Si O Si O O O O O Si Si O O O Si Si O O O Si O O Si O O O O O O O O O O Hf O Hf Hf Hf O O Hf O O O O O O Hf Hf O Hf Hf O O Hf Hf O O Hf Hf Hf O O O Hf O Hf O Hf Hf O O O O O Hf O O Hf O O O O O O O O O O Hf O O O O O Hf O O Hf O O O Hf Na Li Na Na O O Li Na Na O Na O", "tags": "011111111000010101011101111100100011001111100111110000000001000010010111211122221121122112212122121221212111221211121122111121211211222121222221111111111111", "positions_angstrom": [[6.223, 4.49, 6.682], [5.996, 4.23, 9.842], [8.584, 4.043, 11.357], [2.145, 4.582, 11.786], [8.665, 7.768, 12.877], [1.382, 5.644, 10.828], [1.078, 4.967, 9.385], [9.253, 6.983, 11.565], [0.028, 5.919, 11.647], [4.187, 0.811, 6.031], [7.568, 8.087, 6.133], [6.368, 3.982, 8.21], [7.666, 4.291, 5.934], [5.143, 9.44, 13.906], [9.73, 7.758, 7.614], [4.409, 2.293, 11.787], [4.166, 2.169, 8.225], [9.082, 2.396, 14.07], [9.373, 4.705, 7.868], [9.155, 3.274, 12.674], [3.033, 1.374, 12.432], [2.634, 10.273, 12.63], [4.89, 8.663, 6.486], [2.031, 9.726, 11.222], [7.0, 0.721, 12.45], [5.94, 5.881, 10.156], [8.381, 6.979, 10.156], [7.503, 0.558, 10.924], [3.679, 10.112, 8.325], [10.27, 10.38, 7.342], [7.14, 10.028, 9.673], [9.988, 9.17, 8.356], [6.169, 7.696, 6.942], [6.127, 0.39, 8.507], [6.815, 7.262, 9.979], [2.962, 4.683, 13.257], [9.416, 6.224, 5.584], [9.2, 7.764, 6.079], [9.723, 3.508, 10.281], [3.495, 6.154, 13.434], [3.973, 9.277, 12.789], [10.279, 8.302, 11.142], [1.219, 8.549, 10.502], [8.571, 9.499, 9.033], [10.389, 3.931, 8.881], [6.522, 8.765, 10.647], [0.029, 1.938, 14.437], [7.248, 3.557, 10.628], [2.117, 7.128, 10.648], [8.024, 6.018, 15.166], [9.216, 4.729, 6.238], [3.746, 9.859, 6.705], [6.428, 7.874, 8.565], [5.076, 3.48, 6.076], [2.205, 9.547, 6.164], [0.645, 10.102, 6.008], [0.906, 2.618, 6.339], [0.977, 9.071, 8.976], [0.717, 1.18, 5.536], [4.743, 3.518, 10.606], [3.995, 2.358, 6.605], [5.842, 6.102, 6.644], [2.51, 2.918, 6.213], [4.596, 0.791, 8.988], [4.512, 1.031, 10.562], [0.59, 2.769, 7.959], [10.373, 3.712, 5.662], [1.719, 10.089, 13.896], [10.183, 8.895, 5.313], [6.535, 9.819, 13.15], [5.798, 1.794, 12.608], [1.884, 4.328, 14.517], [9.865, 4.593, 20.864], [0.901, 3.042, 17.8], [4.606, 4.707, 17.513], [6.461, 0.848, 16.972], [1.116, 0.458, 21.158], [6.365, 8.366, 22.254], [2.861, 3.12, 22.257], [6.365, 9.84, 20.865], [4.632, 0.743, 18.944], [9.905, 1.825, 18.511], [6.364, 1.868, 20.672], [1.171, 0.832, 19.085], [3.448, 8.603, 17.361], [4.613, 1.823, 22.63], [1.115, 1.828, 22.63], [2.943, 0.85, 16.957], [6.429, 2.157, 18.512], [9.864, 3.122, 22.257], [2.866, 9.843, 20.871], [9.95, 6.756, 18.504], [6.362, 3.118, 22.256], [6.255, 5.964, 17.043], [1.115, 7.076, 22.63], [9.868, 8.371, 22.259], [4.599, 10.207, 17.112], [2.865, 1.87, 20.671], [5.529, 7.996, 14.524], [4.614, 0.456, 21.156], [4.612, 5.705, 21.15], [7.534, 7.743, 14.447], [6.368, 7.116, 20.668], [4.589, 6.205, 18.993], [8.11, 1.823, 22.628], [7.994, 9.94, 17.33], [4.724, 10.469, 15.06], [2.804, 2.067, 18.476], [8.116, 7.073, 22.623], [1.114, 5.71, 21.154], [6.572, 7.196, 18.576], [1.111, 4.27, 22.683], [8.03, 0.704, 19.075], [8.33, 9.118, 15.533], [3.156, 3.448, 16.845], [4.613, 4.264, 22.678], [7.923, 4.643, 16.709], [1.178, 5.768, 19.078], [9.871, 1.872, 20.673], [2.865, 8.369, 22.257], [4.639, 3.316, 18.928], [8.264, 5.482, 12.026], [6.114, 8.898, 17.694], [2.827, 5.94, 16.934], [8.113, 4.266, 22.679], [8.085, 5.783, 18.949], [9.867, 9.843, 20.87], [0.849, 8.089, 18.069], [10.019, 5.381, 16.926], [6.364, 4.59, 20.865], [2.612, 7.244, 18.528], [8.14, 1.143, 13.55], [4.616, 7.071, 22.623], [2.863, 7.12, 20.67], [9.875, 7.122, 20.671], [8.301, 3.124, 18.154], [8.113, 5.705, 21.152], [9.686, 0.506, 17.079], [2.862, 4.592, 20.868], [8.114, 0.455, 21.157], [4.617, 9.513, 22.682], [8.113, 9.515, 22.682], [1.117, 9.518, 22.687], [1.43, 4.516, 16.476], [10.018, 10.103, 14.151], [8.65, 4.968, 13.799], [1.21, 9.969, 17.05], [2.275, 1.648, 14.868], [8.297, 3.37, 15.116], [8.456, 8.21, 18.316], [3.645, 7.379, 12.092], [0.923, 2.584, 12.25], [5.873, 2.199, 14.952], [6.129, 3.51, 16.854], [3.408, 7.403, 15.227], [4.036, 3.466, 13.066]]}, "structure_after_r2SCAN": {"cell_angstrom": [10.5, 10.5, 28.0], "elements": "Si Si Si O O Si O Si O O O O O Si O Si O Si O O O Si O O Si O O O O O Si Si Si O Si Si O Si O O O O Si O Si O O O O O Si Si O O O Si Si O O O Si O O Si O O O O O O O O O O Hf O Hf Hf Hf O O Hf O O O O O O Hf Hf O Hf Hf O O Hf Hf O O Hf Hf Hf O O O Hf O Hf O Hf Hf O O O O O Hf O O Hf O O O O O O O O O O Hf O O O O O Hf O O Hf O O O Hf Na Li Na Na O O Li Na Na O Na O", "tags": "011111111000010101011101111100100011001111100111110000000001000010010111211122221121122112212122121221212111221211121122111121211211222121222221111111111111", "positions_angstrom": [[6.223, 4.49, 6.682], [6.053, 4.216, 9.854], [8.653, 3.966, 11.333], [2.178, 4.468, 11.648], [8.704, 7.677, 12.84], [1.433, 5.635, 10.805], [1.019, 5.022, 9.366], [9.305, 6.94, 11.52], [0.173, 5.958, 11.762], [4.187, 0.811, 6.031], [7.568, 8.087, 6.133], [6.368, 3.982, 8.21], [7.666, 4.291, 5.934], [5.488, 9.225, 13.63], [9.73, 7.758, 7.614], [4.492, 2.216, 11.788], [4.166, 2.169, 8.225], [9.485, 2.198, 13.875], [9.373, 4.705, 7.868], [9.302, 3.307, 12.662], [3.224, 1.164, 12.534], [2.871, 10.058, 12.665], [4.89, 8.663, 6.486], [2.078, 9.683, 11.272], [7.147, 0.748, 12.368], [6.028, 5.878, 10.18], [8.464, 7.041, 10.092], [7.604, 0.634, 10.823], [3.679, 10.112, 8.325], [10.27, 10.38, 7.342], [7.159, 10.054, 9.652], [9.988, 9.17, 8.356], [6.169, 7.696, 6.942], [6.127, 0.39, 8.507], [6.884, 7.28, 9.964], [3.004, 4.622, 13.104], [9.416, 6.224, 5.584], [9.2, 7.764, 6.079], [9.781, 3.399, 10.258], [3.575, 6.085, 13.175], [4.244, 9.098, 12.568], [10.347, 8.29, 11.166], [1.278, 8.53, 10.489], [8.571, 9.499, 9.033], [10.389, 3.931, 8.881], [6.564, 8.784, 10.615], [0.352, 1.44, 13.658], [7.307, 3.507, 10.611], [2.171, 7.104, 10.559], [8.634, 5.568, 14.722], [9.216, 4.729, 6.238], [3.746, 9.859, 6.705], [6.428, 7.874, 8.565], [5.076, 3.48, 6.076], [2.205, 9.547, 6.164], [0.645, 10.102, 6.008], [0.906, 2.618, 6.339], [0.977, 9.071, 8.976], [0.717, 1.18, 5.536], [4.815, 3.486, 10.618], [3.995, 2.358, 6.605], [5.842, 6.102, 6.644], [2.51, 2.918, 6.213], [4.596, 0.791, 8.988], [4.501, 1.015, 10.55], [0.59, 2.769, 7.959], [10.373, 3.712, 5.662], [2.106, 9.618, 13.986], [10.183, 8.895, 5.313], [6.807, 9.781, 12.926], [5.909, 1.778, 12.544], [1.944, 4.343, 14.385], [10.4, 4.544, 20.513], [1.37, 3.009, 17.506], [5.156, 4.705, 17.127], [6.944, 0.828, 16.637], [1.651, 0.408, 20.806], [6.9, 8.317, 21.903], [3.396, 3.07, 21.905], [6.9, 9.791, 20.514], [5.124, 0.729, 18.634], [10.414, 1.713, 18.152], [6.899, 1.818, 20.32], [1.696, 0.787, 18.737], [3.934, 8.611, 17.075], [5.148, 1.774, 22.278], [1.65, 1.779, 22.278], [3.461, 0.887, 16.602], [6.955, 2.131, 18.187], [10.399, 3.072, 21.906], [3.401, 9.794, 20.52], [10.449, 6.83, 18.2], [6.896, 3.069, 21.905], [6.881, 6.079, 16.548], [1.65, 7.027, 22.279], [10.403, 8.321, 21.907], [5.078, 10.175, 16.823], [3.4, 1.821, 20.32], [5.818, 7.746, 14.188], [5.149, 0.407, 20.805], [5.147, 5.655, 20.799], [7.767, 7.292, 14.49], [6.903, 7.067, 20.316], [5.164, 6.159, 18.619], [8.645, 1.774, 22.276], [8.466, 9.894, 16.975], [5.099, 10.238, 14.808], [3.312, 2.047, 18.136], [8.65, 7.024, 22.272], [1.649, 5.66, 20.802], [7.102, 7.17, 18.23], [1.646, 4.221, 22.332], [8.553, 0.622, 18.731], [8.674, 8.766, 15.352], [3.632, 3.506, 16.576], [5.148, 4.215, 22.326], [8.562, 4.512, 16.426], [1.706, 5.719, 18.688], [10.406, 1.823, 20.322], [3.4, 8.319, 21.905], [5.195, 3.319, 18.556], [8.412, 5.454, 11.844], [6.592, 8.892, 17.448], [3.376, 5.994, 16.581], [8.648, 4.216, 22.328], [8.605, 5.755, 18.613], [10.402, 9.793, 20.518], [1.383, 8.09, 17.721], [10.496, 5.468, 16.658], [6.899, 4.541, 20.513], [3.14, 7.235, 18.184], [8.205, 1.222, 13.514], [5.151, 7.022, 22.272], [3.398, 7.07, 20.318], [10.41, 7.073, 20.319], [8.807, 3.062, 17.988], [8.648, 5.656, 20.801], [10.176, 0.411, 16.698], [3.396, 4.543, 20.517], [8.649, 0.405, 20.805], [5.152, 9.464, 22.33], [8.648, 9.465, 22.331], [1.652, 9.469, 22.335], [1.873, 4.614, 16.381], [10.244, 9.604, 13.565], [9.838, 5.019, 13.43], [1.712, 9.874, 16.367], [2.445, 1.759, 14.62], [9.26, 3.003, 15.265], [8.947, 8.229, 18.082], [3.916, 7.249, 11.821], [1.092, 2.178, 11.655], [6.163, 2.078, 14.79], [6.699, 3.527, 16.514], [3.42, 7.594, 14.802], [4.029, 3.36, 13.014]]}, "run_times": ["melt and quench of 2 cells with the learned potential PET-MAD, 64 runs (156 atoms): 2,071 to 7,393 s each on 4 vCPUs (AMD EPYC, Intel Xeon).", "r²SCAN relaxation, 126 runs (156 atoms): 105 to 1,042 s each on 16 vCPUs (AMD EPYC, Intel Xeon).", "HSE06 single point, 4 runs (156 atoms): 309 to 415 s each on 16 vCPUs (AMD EPYC)."]}